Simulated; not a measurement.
{"formula": "Ba2MnTaS6", "space_group": "Fm-3m", "property": "electric field gradients and quadrupole couplings", "method": {"name": "r²SCAN", "program": "dft", "known_error": "In our tests on 74 crystals, none a known magnet or with a U, 83 quadrupole couplings lay typically 10% from the measured ones, but small ones can be far off, and in four salts with nearly degenerate d orbitals Fe's Mössbauer splittings were mostly 1.6 to 3 times too large."}, "notes": ["The gradients are for atoms at rest. Vzz is the tensor's principal value of largest size. A coupling is the size of eQVzz/h, for the isotope's tabulated quadrupole moment Q (Stone, IAEA, INDC(NDS)-0833, 2021).", "Spin–orbit coupling is left out, which can move the gradients at and beside Ta. In our tests it moved some heavy elements' by next to nothing, and Bi's in Bi₂Se₃ by over half.", "The gradients are those of the magnetic state, whose order, uneven filling of the orbitals or slight distortion can give a site a gradient or an asymmetry that the structure's symmetry forbids. Where it makes a site's atoms differ, the largest is given. An NQR line leaves out the hyperfine field of that order, which would split it.", "The remaining notes are on the crystal's structure and ground state.", "Without a U, r²SCAN can turn an insulating sulfide or selenide with moments into a metal, as r²SCAN did GaV₄S₈ in our tests, though most such metals had no gap in HSE06 either.", "r²SCAN can give a metal moments that are too large, or that the real one lacks, and can choose the wrong order."], "caution": "Some of these results are doubtful; see the notes after them.", "structure": {"cell": {"a": 9.712}, "sites": [["Ba", "8c", 0.25, 0.25, 0.25], ["Mn", "4a", 0, 0, 0], ["Ta", "4b", 0.5, 0.5, 0.5], ["S", "24e", 0.2505, 0, 0]], "relaxed_in": "r²SCAN", "starting_structure": "a calculated one from the Open Quantum Materials Database"}, "values": {"sites": {"Ba": {"Vzz_1e21_V_per_m2": 0.02}, "Mn": {"Vzz_1e21_V_per_m2": null}, "Ta": {"Vzz_1e21_V_per_m2": null}, "S": {"Vzz_1e21_V_per_m2": 6.41, "asymmetry": 0.0, "Vzz_axis": "along ⟨100⟩ (along its bonds to Mn and Ta)", "isotope": "33S", "quadrupole_coupling_size_MHz": 10.8, "highest_NQR_line_MHz": 5.38}}}, "ground_state": {"method": "r²SCAN", "program": "dft", "energy_above_hull_meV_per_atom": 77, "magnetic_order": "antiferromagnetic"}, "notes_on_the_results": {"notes": ["In 10²¹ V/m², Vzz comes out as under 0.005 in size at Mn and −0.15 (asymmetry 0.00) at Ta. That isn't given as a value, since it changes much with the k-points.", "At S, a coarser mesh of k-points changes the gradient by 5%.", "Among the atoms of S, Vzz lies along 3 different directions.", "By Löwdin's projections, S's p orbital along the axis of Vzz holds 1.49 electrons, and the two across it 1.63 each on average. These counts move charge from anions to cations, so they compare only between sites with like neighbours, and to about 0.03 electron. In our tests an imbalance of under 0.2 electron followed the gradient poorly.", "At Ba, a coarser mesh of k-points may change the gradient by up to a quarter, or by 0.04 × 10²¹ V/m² where it is small.", "At Ba the asymmetry comes out as 0.00, and 137Ba's coupling and highest NQR line as 0.098 and 0.049 MHz. Only Vzz is given as a value, and it shows only that the gradient is near zero, since in a metal so small a one may be mostly the k-mesh's noise."]}, "run_times": {"this_property": ["r²SCAN single point with electric field gradients, 2 runs (20 atoms, spin-polarised): 16 s (245 k-points) and 28 s (400 k-points) on 16 vCPUs (AMD EPYC).", "r²SCAN single point (20 atoms, 216 k-points, spin-polarised): 27 s on 16 vCPUs (AMD EPYC).", "Together these used 19 vCPU-minutes."]}}